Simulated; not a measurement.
{"series": "W in place of Ti at the interfaces of TiSi2 (C54)", "what_changes": "the other material or the faces that meet", "about": "These values are gathered from the members' own records, and the series may have further members that aren't given here. A pair of members is compared in the methods that have both. The methods disagree on it if two put it in opposite orders, each by more than any stated margin, and it's otherwise too close to tell if one is within that margin. Signs are counted likewise. A percentage is null where the mean size is within the margin. Agreement between methods doesn't show that they're right.", "quantities": [{"quantity": "segregation energy, in eV: the guest's lowest form at the interface less its lowest in the bulk, so negative where it's bound", "methods_and_checks": [{"for": ["coincidence interface of C54 TiSi2(001) with two sheets of graphene"], "about": "r²SCAN+rVV10 relaxations, from a learned potential's search, with the other methods as single points on those structures, scaled to their own lattices. They're at 0 K, with one guest in a small periodic cell. A guest is kept to its named sort of site, in the bulk too, though it may prefer another. In our tests on 6 cases at interfaces, twice the area moved the lowest segregation energy by 0.04 eV on average (8% of the mean size, and at most 0.11 eV), and the change in the work of separation by 0.07 eV on average (8% of the mean size, and at most 0.18 eV). Harder searches on other potentials found a form over 0.05 eV lower, in the bulk or at the interface, in none of 20 random cases, and on the faces in 4 of 20. None of those tests had a compound wire or SiO2. Too few measurements could be compared to pass or fail our segregation energies at interfaces. Against the only one, a loosely measured enthalpy at Al's interface with Al₂O₃, r²SCAN bound the guest too weakly, by 57% of the measured size."}, {"for": ["coincidence interface of C54 TiSi2(001) with Si-terminated 3C-SiC(111)", "coincidence interface of C54 TiSi2(001) with bcc Ta(110)", "coincidence interface of C54 TiSi2(001) with Ta-terminated WC-type TaN(0001)", "coincidence interface of C54 TiSi2(001) with Ru(0001)", "coherent interface of C54 TiSi2(001) with O-terminated α-quartz SiO2(0001)"], "about": "r²SCAN relaxations, from a learned potential's search, with the other methods as single points on those structures, scaled to their own lattices. They're at 0 K, with one guest in a small periodic cell. A guest is kept to its named sort of site, in the bulk too, though it may prefer another. In our tests on 6 cases at interfaces, twice the area moved the lowest segregation energy by 0.04 eV on average (8% of the mean size, and at most 0.11 eV), and the change in the work of separation by 0.07 eV on average (8% of the mean size, and at most 0.18 eV). Harder searches on other potentials found a form over 0.05 eV lower, in the bulk or at the interface, in none of 20 random cases, and on the faces in 4 of 20. None of those tests had a compound wire or SiO2. Too few measurements could be compared to pass or fail our segregation energies at interfaces. Against the only one, a loosely measured enthalpy at Al's interface with Al₂O₃, r²SCAN bound the guest too weakly, by 57% of the measured size."}], "members": [{"member": "coincidence interface of C54 TiSi2(001) with two sheets of graphene", "note": "The clean interface already has Si on a site of the crystal's Ti (2.0 Å from the plane). Sites here are named by their atoms in the clean cell. So a guest or vacancy in such an atom's place is really on the other sublattice, and its binding includes that antisite's removal, while the other element in its place restores the crystal's order.", "r²SCAN+rVV10": 0.18, "rev-vdW-DF2": 0.16, "RPBE+D4": 0.28}, {"member": "coincidence interface of C54 TiSi2(001) with Si-terminated 3C-SiC(111)", "note": "The clean interface already has Ti on a site of the crystal's Si (0.8 Å from the plane) and Si on a site of the crystal's Ti (1.4 Å from the plane). Sites here are named by their atoms in the clean cell. So a guest or vacancy in such an atom's place is really on the other sublattice, and its binding includes that antisite's removal, while the other element in its place restores the crystal's order.", "r²SCAN": 0.07, "PBEsol": 0.05, "RPBE": 0.01}, {"member": "coincidence interface of C54 TiSi2(001) with bcc Ta(110)", "r²SCAN": -0.07, "PBEsol": -0.07, "RPBE": -0.1}, {"member": "coincidence interface of C54 TiSi2(001) with Ta-terminated WC-type TaN(0001)", "note": "In r²SCAN, at the interface, the cell without the guest is magnetic, which may be an artefact.", "r²SCAN": -0.09, "PBEsol": -0.08, "RPBE": -0.11}, {"member": "coincidence interface of C54 TiSi2(001) with Ru(0001)", "r²SCAN": 0.1, "PBEsol": 0.1, "RPBE": 0.09}, {"member": "coherent interface of C54 TiSi2(001) with O-terminated α-quartz SiO2(0001)", "r²SCAN": 0.19, "PBEsol": 0.19, "RPBE": 0.16}], "agreement": {"margin": 0.05, "all methods": {"on_each_member's_sign": {"agree": 5, "disagree": 0, "too_close_to_tell": 1}, "on_each_pair's_order": {"agree": 8, "disagree": 0, "too_close_to_tell": 2}}, "PBEsol against r²SCAN": {"on_each_member's_sign": {"agree": 4, "disagree": 0, "too_close_to_tell": 1}, "on_each_pair's_order": {"agree": 8, "disagree": 0, "too_close_to_tell": 2}, "mean_difference": -0.002, "mean_absolute_difference_as_percent_of_the_mean_size": 5.8, "mean_absolute_difference_in_changes_between_members_as_percent_of_their_mean_size": 8.2}, "RPBE against r²SCAN": {"on_each_member's_sign": {"agree": 4, "disagree": 0, "too_close_to_tell": 1}, "on_each_pair's_order": {"agree": 8, "disagree": 0, "too_close_to_tell": 2}, "mean_difference": -0.03, "mean_absolute_difference_as_percent_of_the_mean_size": 28.8, "mean_absolute_difference_in_changes_between_members_as_percent_of_their_mean_size": 15.1}}}, {"quantity": "change in the ideal work of separation, in eV for each guest, when the interface is parted into two free faces, with the guest on the face of the wire", "methods_and_checks": [{"for": ["coincidence interface of C54 TiSi2(001) with two sheets of graphene"], "about": "r²SCAN+rVV10 relaxations, from a learned potential's search, with the other methods as single points on those structures, scaled to their own lattices. They're at 0 K, with one guest in a small periodic cell. A guest is kept to its named sort of site, in the bulk too, though it may prefer another. In our tests on 6 cases at interfaces, twice the area moved the lowest segregation energy by 0.04 eV on average (8% of the mean size, and at most 0.11 eV), and the change in the work of separation by 0.07 eV on average (8% of the mean size, and at most 0.18 eV). Harder searches on other potentials found a form over 0.05 eV lower, in the bulk or at the interface, in none of 20 random cases, and on the faces in 4 of 20. None of those tests had a compound wire or SiO2. This sort missed its lab check, of the sign of a guest's effect on adhesion. With the guest in the lowest form that counted on either face, r²SCAN (in some cases r²SCAN+rVV10) had the right sign in 12 of 13 cases where it lowers a measured adhesion, and in 6 of 11 where it raises one (3 of 11 before we found values on oxides' faces unsound, and stopped counting them). With the guest kept on the wire's face those were 9 of 13 and 9 of 11. Most of the measurements are loose, and a bare face can be far more reactive than a real one."}, {"for": ["coincidence interface of C54 TiSi2(001) with Si-terminated 3C-SiC(111)", "coincidence interface of C54 TiSi2(001) with bcc Ta(110)", "coincidence interface of C54 TiSi2(001) with Ta-terminated WC-type TaN(0001)", "coincidence interface of C54 TiSi2(001) with Ru(0001)", "coherent interface of C54 TiSi2(001) with O-terminated α-quartz SiO2(0001)"], "about": "r²SCAN relaxations, from a learned potential's search, with the other methods as single points on those structures, scaled to their own lattices. They're at 0 K, with one guest in a small periodic cell. A guest is kept to its named sort of site, in the bulk too, though it may prefer another. In our tests on 6 cases at interfaces, twice the area moved the lowest segregation energy by 0.04 eV on average (8% of the mean size, and at most 0.11 eV), and the change in the work of separation by 0.07 eV on average (8% of the mean size, and at most 0.18 eV). Harder searches on other potentials found a form over 0.05 eV lower, in the bulk or at the interface, in none of 20 random cases, and on the faces in 4 of 20. None of those tests had a compound wire or SiO2. This sort missed its lab check, of the sign of a guest's effect on adhesion. With the guest in the lowest form that counted on either face, r²SCAN (in some cases r²SCAN+rVV10) had the right sign in 12 of 13 cases where it lowers a measured adhesion, and in 6 of 11 where it raises one (3 of 11 before we found values on oxides' faces unsound, and stopped counting them). With the guest kept on the wire's face those were 9 of 13 and 9 of 11. Most of the measurements are loose, and a bare face can be far more reactive than a real one."}], "members": [{"member": "coincidence interface of C54 TiSi2(001) with two sheets of graphene", "note": "So its faces are metastable, and the value of a guest that disturbs them is unsure by up to about 0.4 eV. The clean interface already has Si on a site of the crystal's Ti (2.0 Å from the plane). Sites here are named by their atoms in the clean cell. So a guest or vacancy in such an atom's place is really on the other sublattice, and its binding includes that antisite's removal, while the other element in its place restores the crystal's order.", "r²SCAN+rVV10": -0.1, "rev-vdW-DF2": -0.12, "RPBE+D4": -0.19}, {"member": "coincidence interface of C54 TiSi2(001) with Si-terminated 3C-SiC(111)", "note": "In r²SCAN, PBEsol and RPBE, on the faces, the cell without the guest is magnetic, and the guest can change its moments. The clean interface already has Ti on a site of the crystal's Si (0.8 Å from the plane) and Si on a site of the crystal's Ti (1.4 Å from the plane). Sites here are named by their atoms in the clean cell. So a guest or vacancy in such an atom's place is really on the other sublattice, and its binding includes that antisite's removal, while the other element in its place restores the crystal's order.", "r²SCAN": 0.12, "PBEsol": 0.09, "RPBE": 0.11}, {"member": "coincidence interface of C54 TiSi2(001) with bcc Ta(110)", "note": "The clean TiSi2 parts more easily within itself, so this isn't where the joint would break, and its own atoms may also gain by staying on the other face.", "r²SCAN": 0.13, "PBEsol": 0.21, "RPBE": 0.15}, {"member": "coincidence interface of C54 TiSi2(001) with Ta-terminated WC-type TaN(0001)", "note": "In r²SCAN, at the interface, the cell without the guest is magnetic, which may be an artefact. In r²SCAN, on the faces, the cell without the guest is magnetic, which may be an artefact. The clean TiSi2 parts more easily within itself, so this isn't where the joint would break, and its own atoms may also gain by staying on the other face.", "r²SCAN": 0.22, "PBEsol": 0.28, "RPBE": 0.22}, {"member": "coincidence interface of C54 TiSi2(001) with Ru(0001)", "note": "The clean TiSi2 parts more easily within itself, so this isn't where the joint would break, and its own atoms may also gain by staying on the other face.", "r²SCAN": 0.02, "PBEsol": 0.06, "RPBE": 0.0}, {"member": "coherent interface of C54 TiSi2(001) with O-terminated α-quartz SiO2(0001)", "note": "In r²SCAN, on the faces, the cell without the guest is magnetic, which may be an artefact. The clean TiSi2 parts more easily within itself, so this isn't where the joint would break, and its own atoms may also gain by staying on the other face. So its faces are metastable, and the value of a guest that disturbs them is unsure by up to about 1.6 eV. The bare oxygen-rich face is far more reactive than a real one, and the lowest way of pairing its oxygens wasn't searched for.", "r²SCAN": -0.2, "PBEsol": -0.23, "RPBE": -0.24}], "agreement": {"margin": 0.05, "all methods": {"on_each_member's_sign": {"agree": 5, "disagree": 0, "too_close_to_tell": 1}, "on_each_pair's_order": {"agree": 8, "disagree": 0, "too_close_to_tell": 2}}, "PBEsol against r²SCAN": {"on_each_member's_sign": {"agree": 4, "disagree": 0, "too_close_to_tell": 1}, "on_each_pair's_order": {"agree": 8, "disagree": 0, "too_close_to_tell": 2}, "mean_difference": 0.024, "mean_absolute_difference_as_percent_of_the_mean_size": 34.8, "mean_absolute_difference_in_changes_between_members_as_percent_of_their_mean_size": 32.6}, "RPBE against r²SCAN": {"on_each_member's_sign": {"agree": 4, "disagree": 0, "too_close_to_tell": 1}, "on_each_pair's_order": {"agree": 9, "disagree": 0, "too_close_to_tell": 1}, "mean_difference": -0.01, "mean_absolute_difference_as_percent_of_the_mean_size": 13.0, "mean_absolute_difference_in_changes_between_members_as_percent_of_their_mean_size": 14.7}}}, {"quantity": "change in the ideal work of separation, in eV for each guest, when the interface is parted into two free faces, with the guest on the face of the other material", "methods_and_checks": ["r²SCAN relaxations, from a learned potential's search, with the other methods as single points on those structures, scaled to their own lattices. They're at 0 K, with one guest in a small periodic cell. A guest is kept to its named sort of site, in the bulk too, though it may prefer another. In our tests on 6 cases at interfaces, twice the area moved the lowest segregation energy by 0.04 eV on average (8% of the mean size, and at most 0.11 eV), and the change in the work of separation by 0.07 eV on average (8% of the mean size, and at most 0.18 eV). Harder searches on other potentials found a form over 0.05 eV lower, in the bulk or at the interface, in none of 20 random cases, and on the faces in 4 of 20. None of those tests had a compound wire or SiO2. This sort missed its lab check, of the sign of a guest's effect on adhesion. With the guest in the lowest form that counted on either face, r²SCAN (in some cases r²SCAN+rVV10) had the right sign in 12 of 13 cases where it lowers a measured adhesion, and in 6 of 11 where it raises one (3 of 11 before we found values on oxides' faces unsound, and stopped counting them). With the guest kept on the wire's face those were 9 of 13 and 9 of 11. Most of the measurements are loose, and a bare face can be far more reactive than a real one."], "members": [{"member": "coincidence interface of C54 TiSi2(001) with bcc Ta(110)", "note": "The clean TiSi2 parts more easily within itself, so this isn't where the joint would break, and its own atoms may also gain by staying on the other face.", "r²SCAN": 2.63, "PBEsol": 2.87, "RPBE": 2.36}, {"member": "coincidence interface of C54 TiSi2(001) with Ta-terminated WC-type TaN(0001)", "note": "In r²SCAN, at the interface, the cell without the guest is magnetic, which may be an artefact. In r²SCAN, on the faces, the cell without the guest is magnetic, which may be an artefact. The clean TiSi2 parts more easily within itself, so this isn't where the joint would break, and its own atoms may also gain by staying on the other face.", "r²SCAN": 2.7, "PBEsol": 3.71, "RPBE": 2.57}], "agreement": {"margin": 0.05, "all methods": {"on_each_member's_sign": {"agree": 2, "disagree": 0}, "on_each_pair's_order": {"agree": 1, "disagree": 0}}, "PBEsol against r²SCAN": {"on_each_member's_sign": {"agree": 2, "disagree": 0}, "on_each_pair's_order": {"agree": 1, "disagree": 0}, "mean_difference": 0.625, "mean_absolute_difference_as_percent_of_the_mean_size": 23.5, "mean_absolute_difference_in_changes_between_members_as_percent_of_their_mean_size": 1100.0}, "RPBE against r²SCAN": {"on_each_member's_sign": {"agree": 2, "disagree": 0}, "on_each_pair's_order": {"agree": 1, "disagree": 0}, "mean_difference": -0.2, "mean_absolute_difference_as_percent_of_the_mean_size": 7.5, "mean_absolute_difference_in_changes_between_members_as_percent_of_their_mean_size": 200.0}}}]}